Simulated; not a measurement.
{"series": "A film of a polar (Pca2₁) fluorite-type crystal (001), 8 cation planes thick, at the polar bulk's lattice, between W(110) electrodes, with 1 O removed for each outermost cation at the top face", "what_changes": "the film", "about": "These values are gathered from the members' own records, and the series may have further members that aren't given here. A pair of members is compared in the methods that have both. The methods disagree on it if two put it in opposite orders, each by more than any stated margin, and it's otherwise too close to tell if one is within that margin. Signs are counted likewise. A percentage is null where the mean size is within the margin. Agreement between methods doesn't show that they're right.", "quantities": [{"quantity": "the electron barrier at the top electrode, with the polarisation pointing towards it, with HSE06's band edges, in eV", "methods_and_checks": ["Each is a shorted, periodic stack at 0 K, relaxed in r²SCAN+rVV10 in VASP from one domain, with interfaces that the learned potential PET-MAD proposed. The other methods are single points on that structure. The electrodes are strained onto the film, by amounts and in cells that can differ between members. An alloy is one ordered arrangement. A stack with an electrode of pure Fe, Co or Ni has collinear spin, and any other has no spin, even if it's magnetic. A barrier is the distance from the Fermi level to the film's band edge, extrapolated to its outermost cations along the straight line of the electrostatic potential at its middle's atoms, whose slope is the field. In a polar (001) fluorite that line is fitted with a tail from each face, which falls to 31% a plane, so its field is the one that the middle would have without the faces' distortions. The values with HSE06's edges are r²SCAN+rVV10's, moved by HSE06's shift of the edge in the film's bulk, so for one bulk their changes are r²SCAN+rVV10's own. These ideal interfaces miss our marks against measured ones, which are rough, oxidised and full of defects. Our 52 barriers with HSE06's edges are a mean of 0.6 eV (28%) off, counting three that we couldn't calculate as wholly wrong, and their changes between electrodes 0.47 eV (94%), with 71% of signs right. In GaN the Fermi level always came out too near the valence band, by up to 1.2 eV. In our own tests, HSE06 in the whole stack differed from its edges alone by a mean of 0.15 eV, and by up to 0.7 (25%). An electrode twice as thick moved two stacks' barriers by up to 0.07 eV (3%), and Quantum ESPRESSO matched VASP's PBEsol barriers to a mean of 0.01 eV (under 1%). Faces of nearly the same energy can have very different barriers, and the search can miss a lower one. Between HfO₂, Hf₀.₅Zr₀.₅O₂ and ZrO₂ on one electrode, beyond the usual shift between those films, 30% of the barriers differed by over 0.25 eV (14% of their mean), and the worst by 2.5 eV, which can reverse the change on switching. So such a difference may come from the face that was found, and not from the film or electrode."], "members": [{"member": "HfO₂", "note": "Its cell has 79 Å², with an electrode strained by up to 2%. The film is reconstructed at the face that the polarisation points towards, which can move a barrier by several tenths of an eV.", "HSE06's edges on r²SCAN+rVV10's line-up": 1.11}, {"member": "Hf₀.₅Zr₀.₅O₂", "note": "Its cell has 79 Å², with an electrode strained by up to 2%. The film is reconstructed at the face that the polarisation points towards, which can move a barrier by several tenths of an eV.", "HSE06's edges on r²SCAN+rVV10's line-up": 0.92}, {"member": "ZrO₂", "note": "Its cell has 80 Å², with an electrode strained by up to 3%. The film is reconstructed at the face that the polarisation points towards, which can move a barrier by several tenths of an eV.", "HSE06's edges on r²SCAN+rVV10's line-up": 0.9}]}, {"quantity": "the electron barrier at the top electrode, with the polarisation pointing towards it, in eV", "methods_and_checks": ["Each is a shorted, periodic stack at 0 K, relaxed in r²SCAN+rVV10 in VASP from one domain, with interfaces that the learned potential PET-MAD proposed. The other methods are single points on that structure. The electrodes are strained onto the film, by amounts and in cells that can differ between members. An alloy is one ordered arrangement. A stack with an electrode of pure Fe, Co or Ni has collinear spin, and any other has no spin, even if it's magnetic. A barrier is the distance from the Fermi level to the film's band edge, extrapolated to its outermost cations along the straight line of the electrostatic potential at its middle's atoms, whose slope is the field. In a polar (001) fluorite that line is fitted with a tail from each face, which falls to 31% a plane, so its field is the one that the middle would have without the faces' distortions. These ideal interfaces miss our marks against measured ones, which are rough, oxidised and full of defects. Our 52 barriers with HSE06's edges are a mean of 0.6 eV (28%) off, counting three that we couldn't calculate as wholly wrong, and their changes between electrodes 0.47 eV (94%), with 71% of signs right. In GaN the Fermi level always came out too near the valence band, by up to 1.2 eV. In our own tests, HSE06 in the whole stack differed from its edges alone by a mean of 0.15 eV, and by up to 0.7 (25%). An electrode twice as thick moved two stacks' barriers by up to 0.07 eV (3%), and Quantum ESPRESSO matched VASP's PBEsol barriers to a mean of 0.01 eV (under 1%). Faces of nearly the same energy can have very different barriers, and the search can miss a lower one. Between HfO₂, Hf₀.₅Zr₀.₅O₂ and ZrO₂ on one electrode, beyond the usual shift between those films, 30% of the barriers differed by over 0.25 eV (14% of their mean), and the worst by 2.5 eV, which can reverse the change on switching. So such a difference may come from the face that was found, and not from the film or electrode."], "members": [{"member": "HfO₂", "note": "Its cell has 79 Å², with an electrode strained by up to 2%. The film is reconstructed at the face that the polarisation points towards, which can move a barrier by several tenths of an eV.", "r²SCAN+rVV10": 0.69, "PBEsol": 0.59, "LDA": 0.53, "RPBE": 0.66, "TASK": 0.94}, {"member": "Hf₀.₅Zr₀.₅O₂", "note": "Its cell has 79 Å², with an electrode strained by up to 2%. The film is reconstructed at the face that the polarisation points towards, which can move a barrier by several tenths of an eV.", "r²SCAN+rVV10": 0.5, "PBEsol": 0.4, "LDA": 0.37, "RPBE": 0.43, "TASK": 0.62}, {"member": "ZrO₂", "note": "Its cell has 80 Å², with an electrode strained by up to 3%. The film is reconstructed at the face that the polarisation points towards, which can move a barrier by several tenths of an eV.", "r²SCAN+rVV10": 0.49, "PBEsol": 0.4, "LDA": 0.36, "RPBE": 0.42, "TASK": 0.59}], "agreement": {"margin": 0.05, "all methods": {"on_each_member's_sign": {"agree": 3, "disagree": 0}, "on_each_pair's_order": {"agree": 2, "disagree": 0, "too_close_to_tell": 1}}, "PBEsol against r²SCAN+rVV10": {"on_each_member's_sign": {"agree": 3, "disagree": 0}, "on_each_pair's_order": {"agree": 2, "disagree": 0, "too_close_to_tell": 1}, "mean_difference": -0.0967, "mean_absolute_difference_as_percent_of_the_mean_size": 17.3, "mean_absolute_difference_in_changes_between_members_as_percent_of_their_mean_size": 5.0}, "LDA against r²SCAN+rVV10": {"on_each_member's_sign": {"agree": 3, "disagree": 0}, "on_each_pair's_order": {"agree": 2, "disagree": 0, "too_close_to_tell": 1}, "mean_difference": -0.14, "mean_absolute_difference_as_percent_of_the_mean_size": 25.0, "mean_absolute_difference_in_changes_between_members_as_percent_of_their_mean_size": 15.0}, "RPBE against r²SCAN+rVV10": {"on_each_member's_sign": {"agree": 3, "disagree": 0}, "on_each_pair's_order": {"agree": 2, "disagree": 0, "too_close_to_tell": 1}, "mean_difference": -0.0567, "mean_absolute_difference_as_percent_of_the_mean_size": 10.1, "mean_absolute_difference_in_changes_between_members_as_percent_of_their_mean_size": 20.0}, "TASK against r²SCAN+rVV10": {"on_each_member's_sign": {"agree": 3, "disagree": 0}, "on_each_pair's_order": {"agree": 2, "disagree": 0, "too_close_to_tell": 1}, "mean_difference": 0.157, "mean_absolute_difference_as_percent_of_the_mean_size": 28.0, "mean_absolute_difference_in_changes_between_members_as_percent_of_their_mean_size": 75.0}}}, {"quantity": "the electron barrier at the top electrode, with the polarisation pointing away from it, with HSE06's band edges, in eV", "methods_and_checks": ["Each is a shorted, periodic stack at 0 K, relaxed in r²SCAN+rVV10 in VASP from one domain, with interfaces that the learned potential PET-MAD proposed. The other methods are single points on that structure. The electrodes are strained onto the film, by amounts and in cells that can differ between members. An alloy is one ordered arrangement. A stack with an electrode of pure Fe, Co or Ni has collinear spin, and any other has no spin, even if it's magnetic. A barrier is the distance from the Fermi level to the film's band edge, extrapolated to its outermost cations along the straight line of the electrostatic potential at its middle's atoms, whose slope is the field. In a polar (001) fluorite that line is fitted with a tail from each face, which falls to 31% a plane, so its field is the one that the middle would have without the faces' distortions. The values with HSE06's edges are r²SCAN+rVV10's, moved by HSE06's shift of the edge in the film's bulk, so for one bulk their changes are r²SCAN+rVV10's own. These ideal interfaces miss our marks against measured ones, which are rough, oxidised and full of defects. Our 52 barriers with HSE06's edges are a mean of 0.6 eV (28%) off, counting three that we couldn't calculate as wholly wrong, and their changes between electrodes 0.47 eV (94%), with 71% of signs right. In GaN the Fermi level always came out too near the valence band, by up to 1.2 eV. In our own tests, HSE06 in the whole stack differed from its edges alone by a mean of 0.15 eV, and by up to 0.7 (25%). An electrode twice as thick moved two stacks' barriers by up to 0.07 eV (3%), and Quantum ESPRESSO matched VASP's PBEsol barriers to a mean of 0.01 eV (under 1%). Faces of nearly the same energy can have very different barriers, and the search can miss a lower one. Between HfO₂, Hf₀.₅Zr₀.₅O₂ and ZrO₂ on one electrode, beyond the usual shift between those films, 30% of the barriers differed by over 0.25 eV (14% of their mean), and the worst by 2.5 eV, which can reverse the change on switching. So such a difference may come from the face that was found, and not from the film or electrode."], "members": [{"member": "HfO₂", "note": "Its cell has 79 Å², with an electrode strained by up to 2%. The film is reconstructed at the face that the polarisation points towards, which can move a barrier by several tenths of an eV.", "HSE06's edges on r²SCAN+rVV10's line-up": 2.14}, {"member": "Hf₀.₅Zr₀.₅O₂", "note": "Its cell has 79 Å², with an electrode strained by up to 2%. The film is reconstructed at the face that the polarisation points towards, which can move a barrier by several tenths of an eV.", "HSE06's edges on r²SCAN+rVV10's line-up": 1.87}, {"member": "ZrO₂", "note": "Its cell has 80 Å², with an electrode strained by up to 3%. The film is reconstructed at the face that the polarisation points towards, which can move a barrier by several tenths of an eV.", "HSE06's edges on r²SCAN+rVV10's line-up": 1.7}]}, {"quantity": "the electron barrier at the top electrode, with the polarisation pointing away from it, in eV", "methods_and_checks": ["Each is a shorted, periodic stack at 0 K, relaxed in r²SCAN+rVV10 in VASP from one domain, with interfaces that the learned potential PET-MAD proposed. The other methods are single points on that structure. The electrodes are strained onto the film, by amounts and in cells that can differ between members. An alloy is one ordered arrangement. A stack with an electrode of pure Fe, Co or Ni has collinear spin, and any other has no spin, even if it's magnetic. A barrier is the distance from the Fermi level to the film's band edge, extrapolated to its outermost cations along the straight line of the electrostatic potential at its middle's atoms, whose slope is the field. In a polar (001) fluorite that line is fitted with a tail from each face, which falls to 31% a plane, so its field is the one that the middle would have without the faces' distortions. These ideal interfaces miss our marks against measured ones, which are rough, oxidised and full of defects. Our 52 barriers with HSE06's edges are a mean of 0.6 eV (28%) off, counting three that we couldn't calculate as wholly wrong, and their changes between electrodes 0.47 eV (94%), with 71% of signs right. In GaN the Fermi level always came out too near the valence band, by up to 1.2 eV. In our own tests, HSE06 in the whole stack differed from its edges alone by a mean of 0.15 eV, and by up to 0.7 (25%). An electrode twice as thick moved two stacks' barriers by up to 0.07 eV (3%), and Quantum ESPRESSO matched VASP's PBEsol barriers to a mean of 0.01 eV (under 1%). Faces of nearly the same energy can have very different barriers, and the search can miss a lower one. Between HfO₂, Hf₀.₅Zr₀.₅O₂ and ZrO₂ on one electrode, beyond the usual shift between those films, 30% of the barriers differed by over 0.25 eV (14% of their mean), and the worst by 2.5 eV, which can reverse the change on switching. So such a difference may come from the face that was found, and not from the film or electrode."], "members": [{"member": "HfO₂", "note": "Its cell has 79 Å², with an electrode strained by up to 2%. The film is reconstructed at the face that the polarisation points towards, which can move a barrier by several tenths of an eV.", "r²SCAN+rVV10": 1.72, "PBEsol": 1.45, "LDA": 1.37, "RPBE": 1.58, "TASK": 2.17}, {"member": "Hf₀.₅Zr₀.₅O₂", "note": "Its cell has 79 Å², with an electrode strained by up to 2%. The film is reconstructed at the face that the polarisation points towards, which can move a barrier by several tenths of an eV.", "r²SCAN+rVV10": 1.44, "PBEsol": 1.2, "LDA": 1.13, "RPBE": 1.27, "TASK": 1.76}, {"member": "ZrO₂", "note": "Its cell has 80 Å², with an electrode strained by up to 3%. The film is reconstructed at the face that the polarisation points towards, which can move a barrier by several tenths of an eV.", "r²SCAN+rVV10": 1.29, "PBEsol": 1.05, "LDA": 1.0, "RPBE": 1.11, "TASK": 1.57}], "agreement": {"margin": 0.05, "all methods": {"on_each_member's_sign": {"agree": 3, "disagree": 0}, "on_each_pair's_order": {"agree": 3, "disagree": 0}}, "PBEsol against r²SCAN+rVV10": {"on_each_member's_sign": {"agree": 3, "disagree": 0}, "on_each_pair's_order": {"agree": 3, "disagree": 0}, "mean_difference": -0.25, "mean_absolute_difference_as_percent_of_the_mean_size": 16.9, "mean_absolute_difference_in_changes_between_members_as_percent_of_their_mean_size": 7.0}, "LDA against r²SCAN+rVV10": {"on_each_member's_sign": {"agree": 3, "disagree": 0}, "on_each_pair's_order": {"agree": 3, "disagree": 0}, "mean_difference": -0.317, "mean_absolute_difference_as_percent_of_the_mean_size": 21.3, "mean_absolute_difference_in_changes_between_members_as_percent_of_their_mean_size": 14.0}, "RPBE against r²SCAN+rVV10": {"on_each_member's_sign": {"agree": 3, "disagree": 0}, "on_each_pair's_order": {"agree": 3, "disagree": 0}, "mean_difference": -0.163, "mean_absolute_difference_as_percent_of_the_mean_size": 11.0, "mean_absolute_difference_in_changes_between_members_as_percent_of_their_mean_size": 9.3}, "TASK against r²SCAN+rVV10": {"on_each_member's_sign": {"agree": 3, "disagree": 0}, "on_each_pair's_order": {"agree": 3, "disagree": 0}, "mean_difference": 0.35, "mean_absolute_difference_as_percent_of_the_mean_size": 23.6, "mean_absolute_difference_in_changes_between_members_as_percent_of_their_mean_size": 39.5}}}, {"quantity": "the upward polarisation in the film's middle, as a share of the bulk's at the same strain, after relaxing from the upward state", "methods_and_checks": ["Each is a shorted, periodic stack at 0 K, relaxed in r²SCAN+rVV10 in VASP from one domain, with interfaces that the learned potential PET-MAD proposed. The other methods are single points on that structure. The electrodes are strained onto the film, by amounts and in cells that can differ between members. An alloy is one ordered arrangement. A stack with an electrode of pure Fe, Co or Ni has collinear spin, and any other has no spin, even if it's magnetic. The barriers' changes on switching also miss our mark. Eight are a mean of 0.7 eV (130%) from measured ones, which is worse than guessing no change. SrRuO₃'s screening length on BaTiO₃ is 2.1 and 3.4 times two measured ones. An electrode twice as thick moved two stacks' changes by 0.05 eV (14 and 10%). Faces of nearly the same energy can have very different barriers, and the search can miss a lower one. Between HfO₂, Hf₀.₅Zr₀.₅O₂ and ZrO₂ on one electrode, beyond the usual shift between those films, 30% of the barriers differed by over 0.25 eV (14% of their mean), and the worst by 2.5 eV, which can reverse the change on switching. So such a difference may come from the face that was found, and not from the film or electrode."], "members": [{"member": "HfO₂", "note": "Its cell has 79 Å², with an electrode strained by up to 2%. The film is reconstructed at the face that the polarisation points towards, which can move a barrier by several tenths of an eV.", "r²SCAN+rVV10": 0.84}, {"member": "Hf₀.₅Zr₀.₅O₂", "note": "Its cell has 79 Å², with an electrode strained by up to 2%. The film is reconstructed at the face that the polarisation points towards, which can move a barrier by several tenths of an eV.", "r²SCAN+rVV10": 0.81}, {"member": "ZrO₂", "note": "Its cell has 80 Å², with an electrode strained by up to 3%. The film is reconstructed at the face that the polarisation points towards, which can move a barrier by several tenths of an eV.", "r²SCAN+rVV10": 0.75}]}, {"quantity": "the downward polarisation in the film's middle, as a share of the bulk's at the same strain, after relaxing from the downward state", "methods_and_checks": ["Each is a shorted, periodic stack at 0 K, relaxed in r²SCAN+rVV10 in VASP from one domain, with interfaces that the learned potential PET-MAD proposed. The other methods are single points on that structure. The electrodes are strained onto the film, by amounts and in cells that can differ between members. An alloy is one ordered arrangement. A stack with an electrode of pure Fe, Co or Ni has collinear spin, and any other has no spin, even if it's magnetic. The barriers' changes on switching also miss our mark. Eight are a mean of 0.7 eV (130%) from measured ones, which is worse than guessing no change. SrRuO₃'s screening length on BaTiO₃ is 2.1 and 3.4 times two measured ones. An electrode twice as thick moved two stacks' changes by 0.05 eV (14 and 10%). Faces of nearly the same energy can have very different barriers, and the search can miss a lower one. Between HfO₂, Hf₀.₅Zr₀.₅O₂ and ZrO₂ on one electrode, beyond the usual shift between those films, 30% of the barriers differed by over 0.25 eV (14% of their mean), and the worst by 2.5 eV, which can reverse the change on switching. So such a difference may come from the face that was found, and not from the film or electrode."], "members": [{"member": "HfO₂", "note": "Its cell has 79 Å², with an electrode strained by up to 2%. The film is reconstructed at the face that the polarisation points towards, which can move a barrier by several tenths of an eV.", "r²SCAN+rVV10": 1.09}, {"member": "Hf₀.₅Zr₀.₅O₂", "note": "Its cell has 79 Å², with an electrode strained by up to 2%. The film is reconstructed at the face that the polarisation points towards, which can move a barrier by several tenths of an eV.", "r²SCAN+rVV10": 1.1}, {"member": "ZrO₂", "note": "Its cell has 80 Å², with an electrode strained by up to 3%. The film is reconstructed at the face that the polarisation points towards, which can move a barrier by several tenths of an eV.", "r²SCAN+rVV10": 1.11}]}, {"quantity": "the top electrode's electron barrier with the polarisation pointing away from it, less that with it pointing towards it, in eV", "methods_and_checks": ["Each is a shorted, periodic stack at 0 K, relaxed in r²SCAN+rVV10 in VASP from one domain, with interfaces that the learned potential PET-MAD proposed. The other methods are single points on that structure. The electrodes are strained onto the film, by amounts and in cells that can differ between members. An alloy is one ordered arrangement. A stack with an electrode of pure Fe, Co or Ni has collinear spin, and any other has no spin, even if it's magnetic. A barrier is the distance from the Fermi level to the film's band edge, extrapolated to its outermost cations along the straight line of the electrostatic potential at its middle's atoms, whose slope is the field. In a polar (001) fluorite that line is fitted with a tail from each face, which falls to 31% a plane, so its field is the one that the middle would have without the faces' distortions. A cubic electrode on a perovskite starts from one registry in both polarities, and otherwise each polarity has its own lowest interfaces. A change in their bonding can outweigh the imperfect screening, and reverse the sign. The barriers' changes on switching also miss our mark. Eight are a mean of 0.7 eV (130%) from measured ones, which is worse than guessing no change. SrRuO₃'s screening length on BaTiO₃ is 2.1 and 3.4 times two measured ones. An electrode twice as thick moved two stacks' changes by 0.05 eV (14 and 10%). Faces of nearly the same energy can have very different barriers, and the search can miss a lower one. Between HfO₂, Hf₀.₅Zr₀.₅O₂ and ZrO₂ on one electrode, beyond the usual shift between those films, 30% of the barriers differed by over 0.25 eV (14% of their mean), and the worst by 2.5 eV, which can reverse the change on switching. So such a difference may come from the face that was found, and not from the film or electrode."], "members": [{"member": "HfO₂", "note": "Its cell has 79 Å², with an electrode strained by up to 2%. The film is reconstructed at the face that the polarisation points towards, which can move a barrier by several tenths of an eV.", "r²SCAN+rVV10": 1.03, "PBEsol": 0.86, "LDA": 0.83, "RPBE": 0.92, "TASK": 1.23}, {"member": "Hf₀.₅Zr₀.₅O₂", "note": "Its cell has 79 Å², with an electrode strained by up to 2%. The film is reconstructed at the face that the polarisation points towards, which can move a barrier by several tenths of an eV.", "r²SCAN+rVV10": 0.95, "PBEsol": 0.79, "LDA": 0.77, "RPBE": 0.84, "TASK": 1.14}, {"member": "ZrO₂", "note": "Its cell has 80 Å², with an electrode strained by up to 3%. The film is reconstructed at the face that the polarisation points towards, which can move a barrier by several tenths of an eV.", "r²SCAN+rVV10": 0.8, "PBEsol": 0.66, "LDA": 0.64, "RPBE": 0.7, "TASK": 0.97}], "agreement": {"margin": 0.05, "all methods": {"on_each_member's_sign": {"agree": 3, "disagree": 0}, "on_each_pair's_order": {"agree": 3, "disagree": 0}}, "PBEsol against r²SCAN+rVV10": {"on_each_member's_sign": {"agree": 3, "disagree": 0}, "on_each_pair's_order": {"agree": 3, "disagree": 0}, "mean_difference": -0.157, "mean_absolute_difference_as_percent_of_the_mean_size": 16.9, "mean_absolute_difference_in_changes_between_members_as_percent_of_their_mean_size": 13.0}, "LDA against r²SCAN+rVV10": {"on_each_member's_sign": {"agree": 3, "disagree": 0}, "on_each_pair's_order": {"agree": 3, "disagree": 0}, "mean_difference": -0.18, "mean_absolute_difference_as_percent_of_the_mean_size": 19.4, "mean_absolute_difference_in_changes_between_members_as_percent_of_their_mean_size": 17.4}, "RPBE against r²SCAN+rVV10": {"on_each_member's_sign": {"agree": 3, "disagree": 0}, "on_each_pair's_order": {"agree": 3, "disagree": 0}, "mean_difference": -0.107, "mean_absolute_difference_as_percent_of_the_mean_size": 11.5, "mean_absolute_difference_in_changes_between_members_as_percent_of_their_mean_size": 4.3}, "TASK against r²SCAN+rVV10": {"on_each_member's_sign": {"agree": 3, "disagree": 0}, "on_each_pair's_order": {"agree": 3, "disagree": 0}, "mean_difference": 0.187, "mean_absolute_difference_as_percent_of_the_mean_size": 20.1, "mean_absolute_difference_in_changes_between_members_as_percent_of_their_mean_size": 13.0}}}, {"quantity": "the top electrode's effective screening length, in Å", "methods_and_checks": ["Each is a shorted, periodic stack at 0 K, relaxed in r²SCAN+rVV10 in VASP from one domain, with interfaces that the learned potential PET-MAD proposed. The other methods are single points on that structure. The electrodes are strained onto the film, by amounts and in cells that can differ between members. An alloy is one ordered arrangement. A stack with an electrode of pure Fe, Co or Ni has collinear spin, and any other has no spin, even if it's magnetic. A barrier is the distance from the Fermi level to the film's band edge, extrapolated to its outermost cations along the straight line of the electrostatic potential at its middle's atoms, whose slope is the field. In a polar (001) fluorite that line is fitted with a tail from each face, which falls to 31% a plane, so its field is the one that the middle would have without the faces' distortions. The effective screening length is ε₀ times the barrier's change on switching, over the displacement field's. A cubic electrode on a perovskite starts from one registry in both polarities, and otherwise each polarity has its own lowest interfaces. A change in their bonding can outweigh the imperfect screening, and reverse the sign. The barriers' changes on switching also miss our mark. Eight are a mean of 0.7 eV (130%) from measured ones, which is worse than guessing no change. SrRuO₃'s screening length on BaTiO₃ is 2.1 and 3.4 times two measured ones. An electrode twice as thick moved two stacks' changes by 0.05 eV (14 and 10%). Faces of nearly the same energy can have very different barriers, and the search can miss a lower one. Between HfO₂, Hf₀.₅Zr₀.₅O₂ and ZrO₂ on one electrode, beyond the usual shift between those films, 30% of the barriers differed by over 0.25 eV (14% of their mean), and the worst by 2.5 eV, which can reverse the change on switching. So such a difference may come from the face that was found, and not from the film or electrode."], "members": [{"member": "HfO₂", "note": "Its cell has 79 Å², with an electrode strained by up to 2%. The film is reconstructed at the face that the polarisation points towards, which can move a barrier by several tenths of an eV.", "r²SCAN+rVV10": 0.087}, {"member": "Hf₀.₅Zr₀.₅O₂", "note": "Its cell has 79 Å², with an electrode strained by up to 2%. The film is reconstructed at the face that the polarisation points towards, which can move a barrier by several tenths of an eV.", "r²SCAN+rVV10": 0.081}, {"member": "ZrO₂", "note": "Its cell has 80 Å², with an electrode strained by up to 3%. The film is reconstructed at the face that the polarisation points towards, which can move a barrier by several tenths of an eV.", "r²SCAN+rVV10": 0.07}]}, {"quantity": "the built-in voltage, as the top's electron barrier less the bottom's at no displacement field, in V", "methods_and_checks": ["Each is a shorted, periodic stack at 0 K, relaxed in r²SCAN+rVV10 in VASP from one domain, with interfaces that the learned potential PET-MAD proposed. The other methods are single points on that structure. The electrodes are strained onto the film, by amounts and in cells that can differ between members. An alloy is one ordered arrangement. A stack with an electrode of pure Fe, Co or Ni has collinear spin, and any other has no spin, even if it's magnetic. A barrier is the distance from the Fermi level to the film's band edge, extrapolated to its outermost cations along the straight line of the electrostatic potential at its middle's atoms, whose slope is the field. In a polar (001) fluorite that line is fitted with a tail from each face, which falls to 31% a plane, so its field is the one that the middle would have without the faces' distortions. The four built-in voltages that we checked against measurements were a mean of 1.3 V (about 190%) off, and two had the wrong sign. Faces of nearly the same energy can have very different barriers, and the search can miss a lower one. Between HfO₂, Hf₀.₅Zr₀.₅O₂ and ZrO₂ on one electrode, beyond the usual shift between those films, 30% of the barriers differed by over 0.25 eV (14% of their mean), and the worst by 2.5 eV, which can reverse the change on switching. So such a difference may come from the face that was found, and not from the film or electrode."], "members": [{"member": "HfO₂", "note": "Its cell has 79 Å², with an electrode strained by up to 2%. The film is reconstructed at the face that the polarisation points towards, which can move a barrier by several tenths of an eV.", "r²SCAN+rVV10": -0.83, "PBEsol": -0.72, "LDA": -0.71, "RPBE": -0.76, "TASK": -0.96}, {"member": "Hf₀.₅Zr₀.₅O₂", "note": "Its cell has 79 Å², with an electrode strained by up to 2%. The film is reconstructed at the face that the polarisation points towards, which can move a barrier by several tenths of an eV.", "r²SCAN+rVV10": -0.76, "PBEsol": -0.67, "LDA": -0.66, "RPBE": -0.69, "TASK": -0.88}, {"member": "ZrO₂", "note": "Its cell has 80 Å², with an electrode strained by up to 3%. The film is reconstructed at the face that the polarisation points towards, which can move a barrier by several tenths of an eV.", "r²SCAN+rVV10": -0.79, "PBEsol": -0.7, "LDA": -0.7, "RPBE": -0.72, "TASK": -0.92}], "agreement": {"margin": 0.05, "all methods": {"on_each_member's_sign": {"agree": 3, "disagree": 0}, "on_each_pair's_order": {"agree": 0, "disagree": 0, "too_close_to_tell": 3}}, "PBEsol against r²SCAN+rVV10": {"on_each_member's_sign": {"agree": 3, "disagree": 0}, "on_each_pair's_order": {"agree": 0, "disagree": 0, "too_close_to_tell": 3}, "mean_difference": 0.0967, "mean_absolute_difference_as_percent_of_the_mean_size": 12.2, "mean_absolute_difference_in_changes_between_members_as_percent_of_their_mean_size": null}, "LDA against r²SCAN+rVV10": {"on_each_member's_sign": {"agree": 3, "disagree": 0}, "on_each_pair's_order": {"agree": 0, "disagree": 0, "too_close_to_tell": 3}, "mean_difference": 0.103, "mean_absolute_difference_as_percent_of_the_mean_size": 13.0, "mean_absolute_difference_in_changes_between_members_as_percent_of_their_mean_size": null}, "RPBE against r²SCAN+rVV10": {"on_each_member's_sign": {"agree": 3, "disagree": 0}, "on_each_pair's_order": {"agree": 1, "disagree": 0, "too_close_to_tell": 2}, "mean_difference": 0.07, "mean_absolute_difference_as_percent_of_the_mean_size": 8.8, "mean_absolute_difference_in_changes_between_members_as_percent_of_their_mean_size": null}, "TASK against r²SCAN+rVV10": {"on_each_member's_sign": {"agree": 3, "disagree": 0}, "on_each_pair's_order": {"agree": 1, "disagree": 0, "too_close_to_tell": 2}, "mean_difference": -0.127, "mean_absolute_difference_as_percent_of_the_mean_size": 16.0, "mean_absolute_difference_in_changes_between_members_as_percent_of_their_mean_size": null}}}, {"quantity": "the energy polarised upwards less downwards, in J/m²", "methods_and_checks": ["Each is a shorted, periodic stack at 0 K, relaxed in r²SCAN+rVV10 in VASP from one domain, with interfaces that the learned potential PET-MAD proposed. The other methods are single points on that structure. The electrodes are strained onto the film, by amounts and in cells that can differ between members. An alloy is one ordered arrangement. A stack with an electrode of pure Fe, Co or Ni has collinear spin, and any other has no spin, even if it's magnetic. These energies have no measured values to be checked against. Faces of nearly the same energy can have very different barriers, and the search can miss a lower one. Between HfO₂, Hf₀.₅Zr₀.₅O₂ and ZrO₂ on one electrode, beyond the usual shift between those films, 30% of the barriers differed by over 0.25 eV (14% of their mean), and the worst by 2.5 eV, which can reverse the change on switching. So such a difference may come from the face that was found, and not from the film or electrode."], "members": [{"member": "HfO₂", "note": "Its cell has 79 Å², with an electrode strained by up to 2%. The film is reconstructed at the face that the polarisation points towards, which can move a barrier by several tenths of an eV.", "r²SCAN+rVV10": 0.59, "PBEsol": 0.49, "LDA": 0.47, "RPBE": 0.57}, {"member": "Hf₀.₅Zr₀.₅O₂", "note": "Its cell has 79 Å², with an electrode strained by up to 2%. The film is reconstructed at the face that the polarisation points towards, which can move a barrier by several tenths of an eV.", "r²SCAN+rVV10": 0.51, "PBEsol": 0.43, "LDA": 0.41, "RPBE": 0.5}, {"member": "ZrO₂", "note": "Its cell has 80 Å², with an electrode strained by up to 3%. The film is reconstructed at the face that the polarisation points towards, which can move a barrier by several tenths of an eV.", "r²SCAN+rVV10": 0.43, "PBEsol": 0.37, "LDA": 0.32, "RPBE": 0.47}], "agreement": {"margin": 0.03, "all methods": {"on_each_member's_sign": {"agree": 3, "disagree": 0}, "on_each_pair's_order": {"agree": 2, "disagree": 0, "too_close_to_tell": 1}}, "PBEsol against r²SCAN+rVV10": {"on_each_member's_sign": {"agree": 3, "disagree": 0}, "on_each_pair's_order": {"agree": 3, "disagree": 0}, "mean_difference": -0.08, "mean_absolute_difference_as_percent_of_the_mean_size": 15.7, "mean_absolute_difference_in_changes_between_members_as_percent_of_their_mean_size": 25.0}, "LDA against r²SCAN+rVV10": {"on_each_member's_sign": {"agree": 3, "disagree": 0}, "on_each_pair's_order": {"agree": 3, "disagree": 0}, "mean_difference": -0.11, "mean_absolute_difference_as_percent_of_the_mean_size": 21.6, "mean_absolute_difference_in_changes_between_members_as_percent_of_their_mean_size": 12.5}, "RPBE against r²SCAN+rVV10": {"on_each_member's_sign": {"agree": 3, "disagree": 0}, "on_each_pair's_order": {"agree": 2, "disagree": 0, "too_close_to_tell": 1}, "mean_difference": 0.00333, "mean_absolute_difference_as_percent_of_the_mean_size": 4.6, "mean_absolute_difference_in_changes_between_members_as_percent_of_their_mean_size": 37.5}}}, {"quantity": "the energy of the change, with the film polarised upwards, in eV for each atom or OH added, removed or replaced, against the gases' molecules", "methods_and_checks": ["Each is a shorted, periodic stack at 0 K, relaxed in r²SCAN+rVV10 in VASP from one domain, with interfaces that the learned potential PET-MAD proposed. The other methods are single points on that structure. The electrodes are strained onto the film, by amounts and in cells that can differ between members. An alloy is one ordered arrangement. A stack with an electrode of pure Fe, Co or Ni has collinear spin, and any other has no spin, even if it's magnetic. These energies have no measured values to be checked against. Faces of nearly the same energy can have very different barriers, and the search can miss a lower one. Between HfO₂, Hf₀.₅Zr₀.₅O₂ and ZrO₂ on one electrode, beyond the usual shift between those films, 30% of the barriers differed by over 0.25 eV (14% of their mean), and the worst by 2.5 eV, which can reverse the change on switching. So such a difference may come from the face that was found, and not from the film or electrode."], "members": [{"member": "HfO₂", "note": "Its cell has 79 Å², with an electrode strained by up to 2%. The film is reconstructed at the face that the polarisation points towards, which can move a barrier by several tenths of an eV.", "r²SCAN+rVV10": 4.98, "PBEsol": 4.63, "LDA": 5.09, "RPBE": 4.08}, {"member": "Hf₀.₅Zr₀.₅O₂", "note": "Its cell has 79 Å², with an electrode strained by up to 2%. The film is reconstructed at the face that the polarisation points towards, which can move a barrier by several tenths of an eV.", "r²SCAN+rVV10": 4.93, "PBEsol": 4.6, "LDA": 5.05, "RPBE": 4.06}, {"member": "ZrO₂", "note": "Its cell has 80 Å², with an electrode strained by up to 3%. The film is reconstructed at the face that the polarisation points towards, which can move a barrier by several tenths of an eV.", "r²SCAN+rVV10": 4.82, "PBEsol": 4.5, "LDA": 4.94, "RPBE": 3.99}], "agreement": {"margin": 0.05, "all methods": {"on_each_member's_sign": {"agree": 3, "disagree": 0}, "on_each_pair's_order": {"agree": 2, "disagree": 0, "too_close_to_tell": 1}}, "PBEsol against r²SCAN+rVV10": {"on_each_member's_sign": {"agree": 3, "disagree": 0}, "on_each_pair's_order": {"agree": 2, "disagree": 0, "too_close_to_tell": 1}, "mean_difference": -0.333, "mean_absolute_difference_as_percent_of_the_mean_size": 6.8, "mean_absolute_difference_in_changes_between_members_as_percent_of_their_mean_size": 18.8}, "LDA against r²SCAN+rVV10": {"on_each_member's_sign": {"agree": 3, "disagree": 0}, "on_each_pair's_order": {"agree": 2, "disagree": 0, "too_close_to_tell": 1}, "mean_difference": 0.117, "mean_absolute_difference_as_percent_of_the_mean_size": 2.4, "mean_absolute_difference_in_changes_between_members_as_percent_of_their_mean_size": 6.3}, "RPBE against r²SCAN+rVV10": {"on_each_member's_sign": {"agree": 3, "disagree": 0}, "on_each_pair's_order": {"agree": 2, "disagree": 0, "too_close_to_tell": 1}, "mean_difference": -0.867, "mean_absolute_difference_as_percent_of_the_mean_size": 17.7, "mean_absolute_difference_in_changes_between_members_as_percent_of_their_mean_size": 43.8}}}, {"quantity": "the energy of the change, with the film polarised downwards, in eV for each atom or OH added, removed or replaced, against the gases' molecules", "methods_and_checks": ["Each is a shorted, periodic stack at 0 K, relaxed in r²SCAN+rVV10 in VASP from one domain, with interfaces that the learned potential PET-MAD proposed. The other methods are single points on that structure. The electrodes are strained onto the film, by amounts and in cells that can differ between members. An alloy is one ordered arrangement. A stack with an electrode of pure Fe, Co or Ni has collinear spin, and any other has no spin, even if it's magnetic. These energies have no measured values to be checked against. Faces of nearly the same energy can have very different barriers, and the search can miss a lower one. Between HfO₂, Hf₀.₅Zr₀.₅O₂ and ZrO₂ on one electrode, beyond the usual shift between those films, 30% of the barriers differed by over 0.25 eV (14% of their mean), and the worst by 2.5 eV, which can reverse the change on switching. So such a difference may come from the face that was found, and not from the film or electrode."], "members": [{"member": "HfO₂", "note": "Its cell has 79 Å², with an electrode strained by up to 2%. The film is reconstructed at the face that the polarisation points towards, which can move a barrier by several tenths of an eV.", "r²SCAN+rVV10": 4.5, "PBEsol": 4.23, "LDA": 4.71, "RPBE": 3.62}, {"member": "Hf₀.₅Zr₀.₅O₂", "note": "Its cell has 79 Å², with an electrode strained by up to 2%. The film is reconstructed at the face that the polarisation points towards, which can move a barrier by several tenths of an eV.", "r²SCAN+rVV10": 4.51, "PBEsol": 4.24, "LDA": 4.71, "RPBE": 3.64}, {"member": "ZrO₂", "note": "Its cell has 80 Å², with an electrode strained by up to 3%. The film is reconstructed at the face that the polarisation points towards, which can move a barrier by several tenths of an eV.", "r²SCAN+rVV10": 4.47, "PBEsol": 4.2, "LDA": 4.68, "RPBE": 3.61}], "agreement": {"margin": 0.05, "all methods": {"on_each_member's_sign": {"agree": 3, "disagree": 0}, "on_each_pair's_order": {"agree": 0, "disagree": 0, "too_close_to_tell": 3}}, "PBEsol against r²SCAN+rVV10": {"on_each_member's_sign": {"agree": 3, "disagree": 0}, "on_each_pair's_order": {"agree": 0, "disagree": 0, "too_close_to_tell": 3}, "mean_difference": -0.27, "mean_absolute_difference_as_percent_of_the_mean_size": 6.0, "mean_absolute_difference_in_changes_between_members_as_percent_of_their_mean_size": null}, "LDA against r²SCAN+rVV10": {"on_each_member's_sign": {"agree": 3, "disagree": 0}, "on_each_pair's_order": {"agree": 0, "disagree": 0, "too_close_to_tell": 3}, "mean_difference": 0.207, "mean_absolute_difference_as_percent_of_the_mean_size": 4.6, "mean_absolute_difference_in_changes_between_members_as_percent_of_their_mean_size": null}, "RPBE against r²SCAN+rVV10": {"on_each_member's_sign": {"agree": 3, "disagree": 0}, "on_each_pair's_order": {"agree": 0, "disagree": 0, "too_close_to_tell": 3}, "mean_difference": -0.87, "mean_absolute_difference_as_percent_of_the_mean_size": 19.4, "mean_absolute_difference_in_changes_between_members_as_percent_of_their_mean_size": null}}}]}